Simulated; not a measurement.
{"formula": "AgMgPO4", "space_group": "I-4", "property": "electronic permittivity and Born charges", "method": {"name": "HSE06 perturbation theory, with the ions held, on the structure from r²SCAN", "program": "dft", "known_error": "In our tests of HSE06 on 19 crystals without moments, the electronic permittivity was typically 2% from the measured one, and at worst 35% too low."}, "notes": ["The indices and the reflectance, at normal incidence, hold well below the gap and above the vibrations, and the polarisability is by Clausius and Mossotti's relation. A single permittivity is a mean over directions, and the single index and the reflectance follow from the mean electronic permittivity. The principal indices are listed lowest first, and the birefringence is their spread.", "Tensors have x along a and y in the plane of a and b, and a Born tensor is that of the atom at its site's listed position, with a row for each direction of the field.", "The structure's stability wasn't tested in HSE06.", "The remaining notes are on the crystal's structure and ground state.", "r²SCAN puts Cu's and Ag's filled d levels too high, so such a compound's gap is typically 0.8 to 1.5 eV too narrow, and can close."], "caution": "The crystal's structure or ground state is in some doubt; see the notes after the results.", "values": {"electronic_permittivity": 2.53, "refractive_index": 1.59, "principal_refractive_indices": [1.59, 1.59, 1.594], "birefringence": 0.004, "reflectance_below_the_gap": 0.052, "electronic_polarisability_Å3_per_formula_unit": 8.12, "electronic_permittivity_tensor": [[2.53, 0, 0], [0, 2.53, 0], [0, 0, 2.54]], "born_charges_e": [{"site": "Ag", "mean": 1.27, "tensor": [[1.31, 0.12, 0], [-0.12, 1.31, 0], [0, 0, 1.18]]}, {"site": "Mg", "mean": 2.05, "tensor": [[2.09, -0.12, 0], [0.12, 2.09, 0], [0, 0, 1.98]]}, {"site": "P", "mean": 3.3, "tensor": [[3.18, -0.27, 0], [0.27, 3.18, 0], [0, 0, 3.53]]}, {"site": "O", "mean": -1.65, "tensor": [[-1.51, 0.18, -0.44], [0.04, -1.78, 0.48], [-0.39, 0.49, -1.67]]}]}, "structure": {"cell": {"a": 5.133, "c": 7.637}, "sites": [["Ag", "2a", 0, 0, 0], ["Mg", "2b", 0, 0, 0.5], ["P", "2c", 0, 0.5, 0.25], ["O", "8g", 0.133, 0.2917, 0.3646]], "relaxed_in": "r²SCAN", "starting_structure": "a calculated one from the Alexandria database"}, "ground_state": {"method": "r²SCAN", "program": "dft", "energy_above_hull_meV_per_atom": 38, "magnetic_order": "none"}, "notes_on_the_results": {"notes": ["The remaining notes are on the crystal's structure and ground state.", "The crystal lies 38 meV per atom above another structure of this formula, one built by analogy with a form of AgCoPO₄, in space group P-1."]}, "run_times": {"this_property": ["HSE06 single point (7 atoms, 3×3×3 k-mesh): 6 s on 16 vCPUs (AMD EPYC).", "HSE06 DFPT permittivity and Born charges with their ground state (7 atoms, 3×3×3 k-mesh, further k-points of its own for the field's response): 21 s on 16 vCPUs (AMD EPYC).", "Together these used 7.2 vCPU-minutes."]}}